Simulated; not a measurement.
{"formula": "Mg3Zn11", "space_group": "Immm", "property": "electric field gradients and quadrupole couplings", "method": {"name": "r²SCAN", "program": "dft", "known_error": "In our tests on 74 crystals, 83 quadrupole couplings of various elements lay typically 10% from the measured ones, and within 25% four times in five, though small ones can be far off."}, "notes": ["The gradients are for atoms at rest. Vzz is the tensor's principal value of largest size. A coupling is the size of eQVzz/h, for the isotope's tabulated quadrupole moment Q (Stone, IAEA, INDC(NDS)-0833, 2021). A site's number counts its element's sites in the structure's order."], "caution": "Some of these results are doubtful; see the notes after them.", "values": {"sites": {"Mg1": {"Vzz_1e21_V_per_m2": 0.6, "asymmetry": 0.73, "isotope": "25Mg", "quadrupole_coupling_size_MHz": 2.89, "highest_NQR_line_MHz": 0.8}, "Mg2": {"Vzz_1e21_V_per_m2": -0.7, "asymmetry": 0.4, "isotope": "25Mg", "quadrupole_coupling_size_MHz": 3.39, "highest_NQR_line_MHz": 0.987}, "Zn1": {"Vzz_1e21_V_per_m2": 4.09, "asymmetry": 0.19, "Vzz_axis": "along c", "isotope": "67Zn", "quadrupole_coupling_size_MHz": 12.1, "highest_NQR_line_MHz": 3.6}, "Zn2": {"Vzz_1e21_V_per_m2": 1.32, "asymmetry": 0.45, "Vzz_axis": "along c", "isotope": "67Zn", "quadrupole_coupling_size_MHz": 3.91, "highest_NQR_line_MHz": 1.13}, "Zn3": {"Vzz_1e21_V_per_m2": 2.75, "asymmetry": 0.19, "Vzz_axis": "at 84° to its shortest bond (to Zn)", "isotope": "67Zn", "quadrupole_coupling_size_MHz": 8.11, "highest_NQR_line_MHz": 2.41}, "Zn4": {"Vzz_1e21_V_per_m2": 2.68, "asymmetry": 0.21, "Vzz_axis": "towards a neighbouring Zn", "isotope": "67Zn", "quadrupole_coupling_size_MHz": 7.92, "highest_NQR_line_MHz": 2.35}}}, "structure": {"cell": {"a": 4.209, "b": 9.617, "c": 11.004}, "sites": [["Mg", "2a", 0, 0, 0], ["Mg", "4i", 0, 0, 0.2771], ["Zn", "2d", 0.5, 0, 0.5], ["Zn", "4h", 0, 0.149, 0.5], ["Zn", "8l", 0, 0.2777, 0.1445], ["Zn", "8l", 0, 0.3699, 0.3698]], "relaxed_in": "r²SCAN", "starting_structure": "a calculated one from the Alexandria database"}, "ground_state": {"method": "r²SCAN", "program": "dft", "energy_above_hull_meV_per_atom": 60, "magnetic_order": "none"}, "notes_on_the_results": {"notes": ["At Zn1, a coarser mesh of k-points changes the gradient by 8%.", "At Zn2, a coarser mesh of k-points changes the gradient by 16%.", "At Zn4, a coarser mesh of k-points changes the gradient by 9%.", "At Mg1 and Mg2, a coarser mesh of k-points may change the gradient by up to a quarter, or by 0.04 × 10²¹ V/m² where it is small."]}, "run_times": {"this_property": ["r²SCAN single point with electric field gradients, 2 runs (14 atoms): 12 s (375 k-points) and 23 s (864 k-points) on 16 vCPUs (AMD EPYC)."]}}